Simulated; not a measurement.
{"fragment": "star-C4", "formula": "C4", "abbreviations": {"star-C4": "three bare carbon atoms around a fourth, C4"}, "face": "Al₃Sc(111)", "about": "Part of a survey of atoms and small clusters of C, B, Si and P, some with N or O, which a precursor or co-reactant might leave in the thermal atomic layer deposition of Al3Sc on itself. The slab was cut from the crystal at rev-vdW-DF2's lattice (a = 4.094 Å), and is 7.3 Å thick, with its lowest 50% of atoms held and Al and Sc outermost. In rev-vdW-DF2 it had the lowest surface energy of 9 endings of 5 low-index faces that aren't polar, each in its smallest cell, at chemical potentials midway between those of the film's equilibria with its two neighbouring solids. In rev-vdW-DF2's tests of this slab with Cl, CO and an adatom, a finer k-mesh than the energies' moved an energy of adsorption by up to 0.03 eV (2.3%), a wider cell (where the site was the same) by 0.04 eV (2.8%), and more held layers by 0.11 eV (7.6%), where the percentages are of those energies' mean size.", "method": "Plane-wave PAW DFT. rev-vdW-DF2 made the structures and vibrations, from starts that learned potentials proposed, and r²SCAN+rVV10, optB88-vdW and RPBE are single points on those structures. optB88-vdW is close kin to rev-vdW-DF2, so their agreement shows little, and RPBE has no dispersion, so it binds large fragments too weakly. A star marks what is adsorbed. Each fragment is alone in its cell on a clean face, where a film that grows is crowded and rough. Energies are electronic, with no zero-point energy unless they say so. The slab is Al48Sc16, with its lowest 32 atoms held, in a cell of 1.16 nm² by 22.5 Å, with a dipole correction. Its k-mesh is 2×2 shifted for structures and 3×3 shifted for energies, which are extrapolated from a Gaussian smearing of 0.2 eV. Each energy had a search for lower electronic states. rev-vdW-DF2's also tested for a magnet, and the other methods have spin only where it found one. Free molecules and solids were relaxed in rev-vdW-DF2 too, in cells and meshes of their own, and each method has one cutoff for them and the slab. Atoms count as bonded within 1.22 times the sum of their covalent radii plus 0.1 Å, and hollows of different stacking aren't told apart. Wavenumbers are with the slab held still, so by the reduced mass the stretch of a bond to one of its atoms is too low, by up to about half where that atom is much the lighter.", "search": "The learned potential PET-MAD relaxed 112 starts, which were made by docking it at random sites. It then tried 64 changes to the lowest. Another learned potential relaxed 144 more starts. DFT relaxed 2 of the proposed structures.", "known_errors": ["Against 9 binding energies of H, O and small molecules on Ru, Rh and Ir, derived from measurements, the mean absolute error was 0.33 eV (29% of the mean size) in rev-vdW-DF2, 0.49 (43%) in r²SCAN+rVV10, 0.33 (29%) in optB88-vdW and 0.29 (25%) in RPBE. In rev-vdW-DF2, all of them were too strong. RPBE's error is mostly that of NH₃ and two alkanes, which it binds too weakly or not at all. In rev-vdW-DF2, 7 differences between them of over 0.2 eV (0.61 on average) were 25% off, and 100% had the right sign. So rev-vdW-DF2 missed our pass mark (0.2 eV and 25%, with differences under 50% off and 85% right in sign). Trends between faces are barely tested. No measured case had a halogen, a precursor or a large ligand, or was on Mo or a compound.", "No measured case had B, Si, P, a bare cluster or a C–C scission, and the error in an energy of formation grows with each atom.", "A random 75 early fragments were searched again, about three times as hard and from another seed. In rev-vdW-DF2 that found a state over 0.1 eV lower (3% of a mean formation energy) in 6 of them, by at most 0.8 eV. The larger ones among them had had about 50 to 65 starts on PET-MAD, where later ones have 112."], "first_starts_that_became_something_else_on_PET-MAD": {"cyclo[C(C)CC]*": 34, "CCCC*": 26, "[C]1[C]2[C][C]12*": 4, "cyclo[CCCC]*": 1}, "formation_energy_eV": {"reaction": "4 CH4(g) → star-C4* + 8 H2(g)", "rev-vdW-DF2": 6.78, "r²SCAN+rVV10": 7.38, "optB88-vdW": 6.64, "RPBE": 8.03, "range": "1.39 eV, 19% of their mean size (0.74 eV without RPBE)", "signs": "agree"}, "formation_energy_per_atom_eV": {"rev-vdW-DF2": 1.7, "r²SCAN+rVV10": 1.85, "optB88-vdW": 1.66, "RPBE": 2.01}, "in_rev-vdW-DF2": {"bonded": "C to 2 Al and 1 Sc (×3); C to 3 Al", "bonds_to_the_slab_Å": {"C1–Al(s)": [2.06, 2.06], "C1–Sc(s)": [2.1], "C2–Al(s)": [2.36, 2.36, 2.36], "C3–Al(s)": [2.06, 2.06], "C3–Sc(s)": [2.1], "C4–Al(s)": [2.06, 2.06], "C4–Sc(s)": [2.1]}, "own_bonds_Å": {"C1–C2": 1.45, "C2–C3": 1.45, "C2–C4": 1.45}, "bader_charge_e": -4.63, "bader_charges_e": {"C1": -1.51, "C2": -0.11, "C3": -1.5, "C4": -1.5}, "work_function_eV": {"clean": 4.43, "with_it": 4.78}, "d_band_centre_of_the_bonded_atoms_when_clean_eV": 1.95, "largest_move_of_a_slab_atom_Å": 0.31, "wavenumbers_cm-1": "339 357 357 446 446 490 659 682 684 1000 1123 1131", "poses_and_their_eV_above_it_on_the_structures_mesh": [["C to 2 Al and 1 Sc (×3); C to 3 Al", 0.0], ["C to 2 Al and 1 Sc (×3); C to 3 Al", 0.49]], "structure_Å": "C1 0.00 0.00 1.02; C2 1.24 -0.72 1.27; C3 1.24 -2.14 1.03; C4 2.48 0.00 1.03; Sc(s) -1.57 0.91 -0.04; Al(s) 1.24 1.23 -0.07; Al(s) -0.45 -1.69 -0.07; Al(s) 2.93 -1.69 -0.06; Sc(s) 1.24 -3.96 -0.03; Sc(s) 4.05 0.91 -0.03"}, "run_times": ["a search for a fragment's poses with the learned potential PET-MAD (68 atoms): 321 s on 16 vCPUs (AMD EPYC).", "relaxations with a learned potential, and not DFT (68 atoms): 15 s on one shared H100.", "rev-vdW-DF2 relaxation of a slab, 3 runs (64 to 68 atoms): 17 to 69 s each on 16 vCPUs (AMD EPYC, Intel Xeon).", "rev-vdW-DF2 single point on a slab, with a search for lower electronic states, 3 runs (64 to 68 atoms): 12 to 205 s each on 16 vCPUs (AMD EPYC, Intel Xeon).", "r²SCAN+rVV10 single point on a slab, with a search for lower electronic states, 2 runs (64 to 68 atoms): 69 s each on 16 vCPUs (AMD EPYC).", "optB88-vdW single point on a slab, with a search for lower electronic states, 2 runs (64 to 68 atoms): 29 to 49 s each on 16 vCPUs (AMD EPYC, Intel Xeon).", "RPBE single point on a slab, with a search for lower electronic states, 2 runs (64 to 68 atoms): 25 to 37 s each on 16 vCPUs (AMD EPYC, Intel Xeon).", "rev-vdW-DF2 force constants of an adsorbate by finite differences in the DFT code (68 atoms): 173 s on 16 vCPUs (AMD EPYC)."]}